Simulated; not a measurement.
{"formula": "Ti3CNS", "space_group": "P-3m1", "property": "electric field gradients and quadrupole couplings", "method": {"name": "r²SCAN", "program": "dft", "known_error": "In our tests on 74 crystals, 83 quadrupole couplings of various elements lay typically 10% from the measured ones, and within 25% four times in five, though small ones can be far off."}, "notes": ["The gradients are for atoms at rest. Vzz is the tensor's principal value of largest size. A coupling is the size of eQVzz/h, for the isotope's tabulated quadrupole moment Q (Stone, IAEA, INDC(NDS)-0833, 2021). A site's number counts its element's sites in the structure's order."], "structure": {"cell": {"a": 3.127, "c": 16.164}, "sites": [["Ti", "1a", 0, 0, 0], ["Ti", "1b", 0, 0, 0.5], ["Ti", "2d", "1/3", "2/3", 0.1431], ["Ti", "2d", "1/3", "2/3", 0.3556], ["C", "2d", "1/3", "2/3", 0.5785], ["N", "2d", "1/3", "2/3", 0.9263], ["S", "2c", 0, 0, 0.2474]], "relaxed_in": "r²SCAN", "starting_structure": "a calculated one from the Open Quantum Materials Database"}, "values": {"sites": {"Ti1": {"Vzz_1e21_V_per_m2": 0.92, "asymmetry": 0.0, "isotope": "49Ti", "quadrupole_coupling_size_MHz": 5.47, "highest_NQR_line_MHz": 1.17}, "Ti2": {"Vzz_1e21_V_per_m2": 0.14, "asymmetry": 0.0, "isotope": "49Ti", "quadrupole_coupling_size_MHz": 0.825, "highest_NQR_line_MHz": 0.177}, "Ti3": {"Vzz_1e21_V_per_m2": 0.31, "asymmetry": 0.0, "isotope": "49Ti", "quadrupole_coupling_size_MHz": 1.82, "highest_NQR_line_MHz": 0.391}, "Ti4": {"Vzz_1e21_V_per_m2": 1.44, "asymmetry": 0.0, "isotope": "49Ti", "quadrupole_coupling_size_MHz": 8.62, "highest_NQR_line_MHz": 1.85}, "C": {"Vzz_1e21_V_per_m2": 0.56, "asymmetry": 0.0}, "N": {"Vzz_1e21_V_per_m2": -0.41, "asymmetry": 0.0, "Vzz_axis": "along c", "isotope": "14N", "quadrupole_coupling_size_MHz": 0.204, "highest_NQR_line_MHz": 0.153}, "S": {"Vzz_1e21_V_per_m2": 3.21, "asymmetry": 0.0, "isotope": "33S", "quadrupole_coupling_size_MHz": 5.38, "highest_NQR_line_MHz": 2.69}}}, "ground_state": {"method": "r²SCAN", "program": "dft", "energy_above_hull_meV_per_atom": 83, "magnetic_order": "none"}, "notes_on_the_results": {"notes": ["By Löwdin's projections, N's p orbital along the axis of Vzz holds 1.44 electrons, and the two across it 1.43 each on average. These counts move charge from anions to cations, so they compare only between sites with like neighbours, and to about 0.03 electron. In our tests an imbalance of under 0.2 electron followed the gradient poorly.", "At Ti1, Ti2, Ti3, Ti4, C and S, a coarser mesh of k-points may change the gradient by up to a quarter, or by 0.04 × 10²¹ V/m² where it is small."]}, "run_times": {"this_property": ["r²SCAN single point with electric field gradients (12 atoms, 1,600 k-points): 10 s on 16 vCPUs (Intel Xeon).", "r²SCAN single point with electric field gradients (12 atoms, 729 k-points): 29 s on 4 vCPUs (Intel Xeon).", "r²SCAN single point (12 atoms, 729 k-points): 37 s on 4 vCPUs (Intel Xeon).", "Together these used 7.1 vCPU-minutes."]}}